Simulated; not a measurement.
{"formula": "RbLiMoO4", "space_group": "Cc", "property": "elastic stiffness", "method": {"name": "r²SCAN, from the stresses under strains of about 1% with the atoms relaxed, at 0 K", "program": "dft", "known_error": "In our tests of r²SCAN on semiconductors and insulators without moments, the bulk modulus was typically 6% from the measured one (167 crystals), and the shear modulus 4%, mostly too high (57)."}, "notes": ["The constants are the independent ones, in Voigt's notation, with x along a and y in the plane of a and b.", "The first three moduli are a polycrystal's, as Hill's means of Reuss's and Voigt's bounds, and they give the sound speeds and the Debye temperature. The hydrostatic bulk modulus is a single crystal's, in the limit of zero pressure. The minimum conductivity is Cahill's estimate of what vibrations alone would carry in the same solid fully disordered, at high temperature, and isn't the crystal's.", "An elastically stable crystal can still have unstable vibrations.", "The remaining notes are on the crystal's structure and ground state.", "In a wide-gap oxide of Ti, V, Nb, Ta, Mo or W, the gap in r²SCAN is typically 0 to 15% below the measured edge of absorption, by our tests."], "structure": {"cell": {"a": 9.717, "b": 5.668, "c": 10.034, "beta": 111.07}, "sites": [["Rb", "4a", 0, 0.2187, 0], ["Li", "4a", 0.1194, 0.2407, 0.3708], ["Mo", "4a", 0.2444, 0.2499, 0.7468], ["O", "4a", 0.1152, 0.0594, 0.7783], ["O", "4a", 0.2022, 0.4546, 0.2739], ["O", "4a", 0.236, 0.2118, 0.5693], ["O", "4a", 0.4243, 0.1851, 0.8661]], "relaxed_in": "r²SCAN", "starting_structure": "a calculated one from the Materials Project"}, "values": {"bulk_modulus_GPa": 23.5, "shear_modulus_GPa": 13.8, "young_modulus_GPa": 34.5, "poisson_ratio": 0.25, "elastically_stable": true, "elastic_constants_GPa": {"C11": 42.4, "C12": 11.4, "C13": 11.8, "C22": 38.5, "C23": 21.6, "C33": 45.4, "C44": 15.0, "C55": 16.3, "C66": 12.3, "C15": -4.4, "C25": -1.0, "C35": -4.8, "C46": 0.1}, "density_g_per_cm3": 3.25, "hydrostatic_bulk_modulus_GPa": 22.9, "bulk_modulus_bounds_GPa": [22.9, 24.0], "shear_modulus_bounds_GPa": [13.4, 14.2], "universal_anisotropy_index": 0.33, "bulk_over_shear_modulus": 1.7, "young_moduli_along_x_y_z_GPa": [37.4, 27.2, 31.7], "linear_compressibilities_along_x_y_z_per_TPa": [17.4, 14.6, 11.5], "longitudinal_sound_speed_km_per_s": 3.59, "transverse_sound_speed_km_per_s": 2.06, "mean_sound_speed_km_per_s": 2.29, "debye_temperature_K": 258, "minimum_lattice_thermal_conductivity_W_per_m_K": 0.61}, "ground_state": {"method": "r²SCAN", "program": "dft", "energy_above_hull_meV_per_atom": 0, "magnetic_order": "none"}, "run_times": {"this_property": ["r²SCAN relaxation in a fixed cell for the elastic constants, 5 runs (14 atoms, 75 k-points): from 30 s to 96 s (both of those: 5 steps) on 4 vCPUs (Intel Xeon), summing to 4.6 min.", "r²SCAN relaxation in a fixed cell for the elastic constants, 3 runs (14 atoms, 75 k-points): from 13 s (4 steps) to 17 s (5 steps) on 16 vCPUs, summing to 47 s.", "r²SCAN relaxation in a fixed cell for the elastic constants (14 atoms, 75 k-points, 5 steps): 4 s on one H100 GPU.", "Together these used 31 vCPU-minutes and 4 s of an H100."]}}